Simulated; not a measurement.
{"stack_from_the_bottom_up": "N-terminated TiN(111) | Rh(111)", "subject": "The electrical resistance and the adhesion of a clean, sharp join of two conductors, as at the floor of a via in a chip's wiring.", "series": ["Sharp joins of Rh and TiN (what changes is their faces or their orientation, and with those the strains of the match)", "Sharp joins with N-terminated TiN(111) (what changes is the other conductor, and with it the match of the lattices)", "Sharp joins with Rh(111) (what changes is the other conductor, and with it the match of the lattices)"], "method": {"structure": "Plane-wave PAW r²SCAN in our DFT code, at 0 K, with a smooth cutoff centred on 510 eV and no spin–orbit coupling. The slab has 108 atoms and 55 Å², with vacuum beyond it and a dipole correction. Its crystals share one plane lattice, at which each bulk was relaxed along the normal. Each lead's outer planes keep that bulk's spacing, and the upper ones move as one block. The rest was relaxed with 16 k-points in the plane and 0.2 eV of Gaussian smearing, without spin.", "search": "The learned potentials PET-MAD-XS and PET-MAD proposed forms, in 360 relaxations and short anneals. Those varied each crystal's translation and twin, and the number of each lead's atoms at its face (by whole formula units), which come from or go to its bulk. 2 of 2 independent searches ended within 0.01 J/m² of PET-MAD's lowest. r²SCAN relaxed 6 forms, and the lowest that kept both leads' crystals whole is given. The faces, their terminations and orientation, and the repeat were chosen, and not searched. The interfaces were kept sharp, so mixing and reaction weren't tried.", "resistance": "Landauer transmission at zero bias between two semi-infinite perfect crystals, from plane-wave PAW DFT in our DFT code, in r²SCAN, PBEsol and LAK (the meta-GGA of Lebeda, Aschebrock and Kümmel), all on one structure. The junction's potential comes from a slab of 209 atoms, with about 15 Å or more of each crystal, k-points that span 38 Å or more, a Gaussian smearing of 0.1 eV and no search for lower electronic states. Each crystal's potential comes from a bulk run of its own. The plane waves fade out smoothly around 510 eV in r²SCAN, 480 eV in PBEsol and 570 eV in LAK. The conductance per area, G, is averaged over the electrons' energies at 300 K, with the atoms at rest, and is summed over 100 inequivalent k-points in r²SCAN, on a fixed mesh of 14×14. With G₁ and G₂ the perfect crystals' ballistic conductances, the specific resistance is 1/G − (1/G₁ + 1/G₂)/2, a formula that takes the arriving electrons' directions to be randomised. 1 fΩ m² is 10⁻¹⁵ Ω m².", "adhesion": "The work of adhesion parts two materials. A bare lead is left with a perfect, pure face, for which any atoms come from or go to its bulk. Each half keeps the stack's plane lattice, and was shaken and relaxed by r²SCAN, with no search for reconstructions. The energies are single points with 28 k-points and 0.15 eV of smearing, extrapolated to none, each with a search for lower electronic states, which tries other magnetic orders in r²SCAN only. PBEsol and RPBE use r²SCAN's structures, scaled evenly to their own mean volume of the two leads."}, "checks_and_errors": {"resistance": "This method missed its lab check. On sharp joins of 27 pairs of elemental metals, the main method differed from the resistances measured in cold, mostly sputtered multilayers by a factor of 1.8 on average, with 16 too high, and several off by over threefold. A magnet counted by a quarter of the sum of its two spins' resistances. Without the 4 pairs that mix most in those samples the mean factor was 1.6. Where two pairs' measurements differ by over 75%, it ordered them rightly 83% of the time. Through a layer of h-BN it was many orders of magnitude under the one measurement, whose transferred sheet may not have been in clean contact. We found no usable measurement for a conducting liner, a residue or a compound's join. As a second code, SIESTA with TBtrans repeated 88 of our smaller junctions in PBEsol, on the same structures and by the same formula. Of those, 53 had a liner or residue, and 81 were drawn at random. It gave no result on 2 more. It hadn't finished 2 more. Our DFT code's whole resistance differed from SIESTA's by a median 1.9%, and by at most 17%.", "adhesion": "Works of adhesion missed our lab check, on 12 similar pairs, nearly all with Cu. Clean cells at 0 K differed from the measurements, most of which were made hot, by 99% of their size on average (10 too high).", "our_tests_of_these_stacks": "In 12 stacks, longer leads with refined k-points moved the resistance by under 4%, but by 9% through graphene. In eight, denser k-points moved the work by under 1%. Relaxing 4 Å more of each lead moved the work by up to 3%, and the resistance by up to 4% in six joins and by 5, 9 and 21% through three crystalline films. In 12 joins drawn at random, a search of twice the effort from another seed found a form over 0.01 J/m² lower once, by 0.02 J/m². Another orientation can change both values far more. ", "limits": "A real join is often rough, mixed or contaminated. A small repeat has no widely spaced misfit dislocations, and fixes the crystals' orientation and strain."}, "layers_in_r²SCAN": {"lower TiN": {"crystal": "rock salt", "surface_cells": 7, "principal_strains_in_the_plane_percent": [0.9, 0.9], "strain_along_the_normal_percent": -0.6}, "upper Rh": {"crystal": "fcc", "surface_cells": 9, "principal_strains_in_the_plane_percent": [-0.9, -0.9], "strain_along_the_normal_percent": 0.5, "least_angle_between_its_closest_rows_of_metal_atoms_and_those_of_the_crystal_below_deg": 19}, "atoms_added_to_the_lower_and_the_upper_lead's_perfect_face": [0, 0]}, "resistance": {"by_method": {"r²SCAN": {"specific_resistance_fOhm_m2": 1.44, "conductance_per_fOhm_m2": 0.4894, "perfect_crystal's_ballistic_conductance_per_fOhm_m2": {"lower TiN": 1.33, "upper Rh": 2.21}, "percent_of_channels_reflected": {"lower TiN": 63.1, "upper Rh": 77.8}, "percent_that_must_reflect_for_want_of_a_channel_at_the_same_wavevector_of_this_cell": {"lower TiN": 0.0, "upper Rh": 40.0}, "change_in_the_resistance_on_every_other_k_point_percent": 1.3}, "PBEsol": {"specific_resistance_fOhm_m2": 1.28, "conductance_per_fOhm_m2": 0.5307, "perfect_crystal's_ballistic_conductance_per_fOhm_m2": {"lower TiN": 1.33, "upper Rh": 2.19}, "percent_of_channels_reflected": {"lower TiN": 60.0, "upper Rh": 75.8}, "percent_that_must_reflect_for_want_of_a_channel_at_the_same_wavevector_of_this_cell": {"lower TiN": 0.0, "upper Rh": 40.0}, "change_in_the_resistance_on_every_other_k_point_percent": 1.9}, "LAK": {"specific_resistance_fOhm_m2": 1.54, "conductance_per_fOhm_m2": 0.4671, "perfect_crystal's_ballistic_conductance_per_fOhm_m2": {"lower TiN": 1.33, "upper Rh": 2.25}, "percent_of_channels_reflected": {"lower TiN": 64.8, "upper Rh": 79.2}, "percent_that_must_reflect_for_want_of_a_channel_at_the_same_wavevector_of_this_cell": {"lower TiN": 0.0, "upper Rh": 41.0}, "change_in_the_resistance_on_every_other_k_point_percent": 0.8}}, "range_across_methods_as_percent_of_their_mean": 18.5, "what_it_adds_to_a_via_of_10_by_10_nm_in_r²SCAN_ohm": 14.4, "specific_resistance_if_the_join_scattered_every_electron_at_random_from_r²SCAN's_leads_fOhm_m2": 0.604}, "adhesion": {"lower TiN | upper Rh": {"work_of_adhesion_J_m2": {"r²SCAN": 2.03, "PBEsol": 2.48, "RPBE": 1.25}, "work_functions_of_the_parted_faces_in_r²SCAN_eV": {"lower half": 6.74, "upper half": 5.17}}}, "other_low_forms": [{"r²SCAN_energy_over_the_given_form_J_m2": 0.017, "r²SCAN_specific_resistance_fOhm_m2": 1.22}], "with_copper_for_comparison": {"N-terminated TiN(111) | Cu(111)": {"specific_resistance_fOhm_m2": {"r²SCAN": 1.73, "PBEsol": 1.53, "LAK": 1.83}, "work_of_adhesion_J_m2": {"r²SCAN": 1.87, "PBEsol": 2.2, "RPBE": 0.97}}, "Cu(111) | Rh(111)": {"specific_resistance_fOhm_m2": {"r²SCAN": 0.422, "PBEsol": 0.427, "LAK": 0.418}, "work_of_adhesion_J_m2": {"r²SCAN": 3.27, "PBEsol": 3.48, "RPBE": 2.46}}}, "bonds_and_charges_in_r²SCAN": {"lower TiN | upper Rh": {"spacing_of_the_two_first_layers_A": 1.89, "their_ranges_of_heights_A": [0.09, 0.16], "pairs_of_the_two_materials": {"N-Rh": {"shortest_A": 1.98, "within_2.56_A": {"per_nm2": 12.7, "mean_A": 2.04}}, "Ti-Rh": {"shortest_A": 2.93, "within_3.44_A": {"per_nm2": 34.4, "mean_A": 3.22}}}, "atoms_at_the_interface": {"lower TiN": {"N": {"atoms": 7, "mean_bader_charge_e": -1.41, "mean_hirshfeld_moment_muB": 0.0}}, "upper Rh": {"Rh": {"atoms": 9, "mean_bader_charge_e": 0.18, "mean_hirshfeld_moment_muB": -0.01}}}}, "the leads' deeper relaxed planes": {"lower TiN": {"Ti": {"atoms": 14, "mean_bader_charge_e": 1.93, "mean_hirshfeld_moment_muB": 0.0}, "N": {"atoms": 14, "mean_bader_charge_e": -1.8, "mean_hirshfeld_moment_muB": 0.0}}, "upper Rh": {"Rh": {"atoms": 18, "mean_bader_charge_e": 0.01, "mean_hirshfeld_moment_muB": -0.04}}}, "net_bader_charge_e_per_nm2": {"lower TiN": -3.1, "upper Rh": 3.1}}, "notes": ["r²SCAN found moments of up to 0.3 μB in the stack, 0.2 μB in the lower half and 0.4 μB in the upper half, counting the slab's far faces. The other methods' single points lost them, so those moments may be an artefact of r²SCAN."], "structure": {"about": "The relaxed slab. Its first 28 atoms and its next 18 are perfect crystal, which the lower and the upper lead continue.", "cell_A": [[7.9902, 0.0, 0.0], [-3.9951, 6.9197, 0.0], [0.0, 0.0, 34.0]], "atoms_A": [["Ti", 4.566, 3.954, 10.143], ["Ti", 0.0, 0.0, 10.143], ["Ti", -0.571, 2.966, 10.143], ["Ti", -1.141, 5.931, 10.143], ["Ti", 2.283, 1.977, 10.143], ["Ti", 1.712, 4.943, 10.143], ["Ti", 5.137, 0.989, 10.143], ["N", -2.854, 5.602, 8.929], ["N", 0.571, 1.648, 8.929], ["N", 0.0, 4.613, 8.929], ["N", 3.424, 0.659, 8.929], ["N", 2.854, 3.625, 8.929], ["N", 2.283, 6.59, 8.929], ["N", 5.707, 2.636, 8.929], ["Ti", 3.424, 5.272, 7.714], ["Ti", 6.849, 1.318, 7.714], ["Ti", -1.712, 4.284, 7.714], ["Ti", 1.712, 0.33, 7.714], ["Ti", 1.141, 3.295, 7.714], ["Ti", 0.571, 6.261, 7.714], ["Ti", 3.995, 2.307, 7.714], ["N", 0.0, 0.0, 6.5], ["N", -0.571, 2.966, 6.5], ["N", -1.141, 5.931, 6.5], ["N", 2.283, 1.977, 6.5], ["N", 1.712, 4.943, 6.5], ["N", 5.137, 0.989, 6.5], ["N", 4.566, 3.954, 6.5], ["Rh", 4.948, 1.967, 24.526], ["Rh", 2.284, 1.967, 24.526], ["Rh", -0.379, 1.967, 24.526], ["Rh", -1.711, 4.274, 24.526], ["Rh", 3.616, 4.274, 24.526], ["Rh", 0.952, 4.274, 24.526], ["Rh", -0.379, 6.58, 24.526], ["Rh", -3.043, 6.58, 24.526], ["Rh", 2.284, 6.58, 24.526], ["Rh", 6.279, 2.736, 26.732], ["Rh", 3.616, 2.736, 26.732], ["Rh", 0.952, 2.736, 26.732], ["Rh", -0.379, 5.043, 26.732], ["Rh", 4.948, 5.043, 26.732], ["Rh", 2.284, 5.043, 26.732], ["Rh", 4.948, 0.43, 26.732], ["Rh", 2.284, 0.43, 26.732], ["Rh", 7.611, 0.43, 26.732], ["N", 0.535, 1.668, 16.053], ["N", -0.012, 4.581, 16.052], ["N", 3.425, 0.617, 16.055], ["N", 2.889, 3.646, 16.053], ["N", 2.283, 6.589, 15.969], ["N", 5.688, 2.663, 16.052], ["N", -2.82, 5.606, 16.049], ["Ti", 6.83, 1.336, 15.122], ["Ti", -1.712, 4.283, 15.059], ["Ti", 1.698, 0.34, 15.143], ["Ti", 1.159, 3.302, 15.142], ["Ti", 0.564, 6.233, 15.121], ["Ti", 3.994, 2.287, 15.144], ["Ti", 3.451, 5.279, 15.121], ["N", -0.573, 2.963, 13.759], ["N", -1.137, 5.93, 13.76], ["N", 2.283, 1.977, 13.78], ["N", 1.711, 4.937, 13.76], ["N", 5.133, 0.992, 13.761], ["N", 4.565, 3.957, 13.759], ["N", 0.005, 0.001, 13.76], ["Ti", 5.701, 2.635, 12.556], ["Ti", -2.85, 5.607, 12.555], ["Ti", 0.565, 1.652, 12.578], ["Ti", 0.004, 4.606, 12.555], ["Ti", 3.423, 0.651, 12.578], ["Ti", 2.861, 3.627, 12.578], ["Ti", 2.283, 6.589, 12.566], ["N", -1.712, 4.283, 11.352], ["N", 1.712, 0.334, 11.355], ["N", 1.146, 3.292, 11.355], ["N", 0.572, 6.263, 11.355], ["N", 3.991, 2.304, 11.355], ["N", 3.422, 5.271, 11.355], ["N", 6.85, 1.316, 11.355], ["Rh", -3.033, 6.496, 17.88], ["Rh", 2.285, 6.582, 17.953], ["Rh", -0.373, 6.673, 17.908], ["Rh", 2.284, 1.968, 18.037], ["Rh", -0.304, 1.918, 17.908], ["Rh", 5.018, 2.02, 17.877], ["Rh", 3.534, 4.236, 17.909], ["Rh", 0.874, 4.311, 17.88], ["Rh", -1.71, 4.274, 18.002], ["Rh", 2.269, 0.427, 20.144], ["Rh", 7.62, 0.414, 20.125], ["Rh", 4.958, 0.448, 20.124], ["Rh", 3.627, 2.727, 20.143], ["Rh", 0.956, 2.752, 20.142], ["Rh", 6.307, 2.729, 20.133], ["Rh", 4.927, 5.023, 20.131], ["Rh", 2.266, 5.045, 20.125], ["Rh", -0.387, 5.072, 20.132], ["Rh", 3.615, 1.2, 22.347], ["Rh", 0.953, 1.199, 22.348], ["Rh", 6.274, 1.198, 22.339], ["Rh", 4.941, 3.509, 22.341], ["Rh", 2.284, 3.504, 22.348], ["Rh", -0.38, 3.499, 22.341], ["Rh", -1.704, 5.815, 22.341], ["Rh", 3.619, 5.817, 22.339], ["Rh", 0.956, 5.807, 22.339]]}, "run_times": ["r²SCAN relaxation of a bulk crystal, in our DFT code, 2 runs (1 to 2 atoms): 5 to 6 s each on 8 vCPUs (AMD EPYC).", "r²SCAN relaxation of the bulk crystals on their common plane lattice, in our DFT code (2 atoms): 22 s on 16 vCPUs (AMD EPYC).", "search for the stack's forms with the learned potentials PET-MAD-XS and PET-MAD, 2 runs (108 atoms): 403 to 560 s each on 16 vCPUs (AMD EPYC, Intel Xeon).", "r²SCAN relaxation of the stack, in our DFT code, 6 runs (107 to 108 atoms): 19 to 36 s each on one H200.", "r²SCAN single point of a strained bulk crystal, in our DFT code (1 atoms): 22 s on 16 vCPUs (AMD EPYC).", "r²SCAN single point, in our DFT code, 4 runs (45 to 108 atoms): 43 to 161 s each on one H200.", "r²SCAN relaxation of one of the parted halves, in our DFT code, 2 runs (45 to 63 atoms): 8 to 10 s each on one H200.", "PBEsol relaxation of a bulk crystal, in our DFT code (2 atoms): 9 s on 16 vCPUs (AMD EPYC).", "PBEsol relaxation of a bulk crystal, in our DFT code (1 atoms): 5 s on 8 vCPUs (AMD EPYC).", "PBEsol single point, in our DFT code, 3 runs (45 to 108 atoms): 12 to 21 s each on one H200.", "RPBE relaxation of a bulk crystal, in our DFT code (2 atoms): 11 s on 16 vCPUs (AMD EPYC).", "RPBE relaxation of a bulk crystal, in our DFT code (1 atoms): 5 s on 8 vCPUs (AMD EPYC).", "RPBE single point, in our DFT code, 3 runs (45 to 108 atoms): 13 to 23 s each on one H200.", "r²SCAN transmission in our DFT code, 2 runs (209 atoms): 85 to 93 s each on one H200.", "PBEsol transmission in our DFT code (209 atoms): 77 s on one H200.", "LAK transmission in our DFT code (209 atoms): 93 s on one H200."]}